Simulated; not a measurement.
{"what": "The passage of one K atom through monolayer 1H-MoS₂ with a vacancy of one Mo and all its six S neighbours.", "series": ["Metals through monolayer 1H-MoS₂ with a vacancy of one Mo and all its six S neighbours (the metal changes)", "K through openings in monolayer 1H-MoS₂ (the opening changes)"], "method": "Plane-wave PAW DFT in our DFT code, with a smooth cutoff about 450 eV, Gaussian smearing of 0.01 eV, a dipole correction and a search for lower electronic states at each minimum and top. Structures, and every value that names no other method, are from r²SCAN+rVV10 on Γ alone, at its own lattice constant. The values of HSE06+rVV10, rev-vdW-DF2, RPBE are single points at those structures, and not their own minima or saddles. HSE06's rVV10 has our DFT code's own fitted damping. RPBE has no dispersion. Each value under energies includes the change that r²SCAN+rVV10 gave on a Γ-centred 3×3 k-mesh. The periodic cell is neutral, with one guest, and the sheet free-standing, with no substrate, metal film or field. Energies are static, with no zero-point or thermal terms, and with collinear spin and no spin–orbit coupling.", "search": "The learned potential PET-MAD-S 1.6 proposed the structures: it dropped the atom on up to ten spots of each face (or of one, where they're alike) and put it at 16 random places in the sheet, all within 3.8 Å of the defect's middle, and relaxed 3 ways through, of which 1 had its minima relaxed in DFT. The minima and tops given here were then relaxed in r²SCAN+rVV10, with every atom free and the cell fixed, the tops by a climbing elastic band. The atom was also dropped into the widest channel in r²SCAN+rVV10 itself. The path is the lowest over all those hops, which may be joined through copies by symmetry. Hops that looked far lower than the highest weren't climbed. No path was tried on which the atom stays behind in place of one of the sheet's, so a lower route may exist.", "lab_check": "The barriers are unchecked, as we found no measured one for a metal's passage through a known opening. Against related measurements, mostly on supported sheets or bulk crystals, r²SCAN+rVV10 missed two of our marks. Taking a top under the free atom's energy plus 0.3 eV as passable, it gave 4 of 5 reported outcomes (3 of them inferred with DFT's help), but not the only one that was blocked, Au at bilayer silica. For K on graphene it gave a binding 46% (0.46 eV) stronger, and a height just over 7% lower, than those on graphite, against marks of 25% and 7%. It met our marks on 6 bond lengths in graphene's holes (1.2% off on average; 4 are EXAFS fits of N-doped carbon powders) and on adatoms' sites and magnetism (5 of 6 right, but not Co's site).", "known_errors": "The search can miss a lower path or minimum. A second one, with other random starts and twice the effort, moved 5 of 58 random cases' barriers by over 0.1 eV: one down by 0.4 eV (53%), and four up by 8 to 14%. Another learned potential led DFT to a barrier over 0.1 eV lower in 2 of 27 (by 4 to 5%), and to such a deeper minimum in 1 of 28 (by 7% of its binding). Cells about twice as large moved 10 barriers by 0.05 eV on average (1.5% of their mean, but 45% of the smallest), and their binding energies by up to 7%, though the cases that depend most on the k-mesh weren't among them. In 4 cases VASP, on the same structures, differed by up to 0.02 eV in the barrier (at most 8%) and up to 0.13 eV in the binding energy (29% of that one).", "definitions": "A minimum counts if the guest has pulled none of the sheet's atoms from its place and lies within 4.6 Å of the defect's axis, or else only where no other was found. A landing is the lowest such one that an atom dropped from that side relaxed into, which can lie within the sheet, or at which the proposed paths stopped at over 2.1 Å from the middle on that side, if the way from there has the same top. A barrier is the path's top over that landing, so it leaves out the energy to get away again afterwards. The binding energy is the free atom's and the empty sheet's, less that of the deepest minimum that counts, which needn't lie on the path. A height is over the sheet's middle plane, as that lies about the atom. The solid metal is bcc K.", "empty_sheet": {"cell": "Mo26S48", "unstrained_lattice_constant_A": 3.172, "faces_are_alike": true, "widest_straight_channel_radius_to_the_nuclei_A": 3.09, "cell_moment_muB": {"r²SCAN+rVV10": 6.0, "HSE06+rVV10": 6.0, "rev-vdW-DF2": 6.0, "RPBE": 6.0}, "highest_filled_and_lowest_empty_level_from_the_upper_vacuum_eV": {"r²SCAN+rVV10": [-5.71, -5.42], "HSE06+rVV10": [-6.04, -5.33]}, "about": "This is the lowest form that was found from starts near the plain cut. One whose atoms have hopped to other sites could be lower.", "largest_move_as_the_opening_relaxed_A": 0.31}, "free_atom_moment_muB": {"r²SCAN+rVV10": 1.0, "HSE06+rVV10": 1.0, "rev-vdW-DF2": 1.0, "RPBE": 1.0}, "energies": {"barrier_from_above_eV": {"r²SCAN+rVV10": 1.62, "HSE06+rVV10": 1.34, "rev-vdW-DF2": 1.38, "RPBE": 1.74}, "binding_energy_eV": {"r²SCAN+rVV10": 3.56, "HSE06+rVV10": 3.48, "rev-vdW-DF2": 3.28, "RPBE": 2.91}, "top_over_the_free_atom_eV": {"r²SCAN+rVV10": -1.94, "HSE06+rVV10": -2.14, "rev-vdW-DF2": -1.91, "RPBE": -1.17}, "deepest_minimum_over_the_solid_metal_eV": {"r²SCAN+rVV10": -2.64}, "top_over_the_solid_metal_eV": {"r²SCAN+rVV10": -1.02}, "deepest_minimum_over_an_adatom_on_the_perfect_sheet_eV": {"r²SCAN+rVV10": -1.62, "HSE06+rVV10": -1.57, "rev-vdW-DF2": -1.67, "RPBE": -1.69}, "top_over_an_adatom_on_the_perfect_sheet_eV": {"r²SCAN+rVV10": 0.0, "HSE06+rVV10": -0.23, "rev-vdW-DF2": -0.29, "RPBE": 0.05}}, "agreement": {"barrier_from_above": "The 4 functionals span 0.40 eV (25% of r²SCAN+rVV10's value), and agree on the sign.", "binding_energy": "The 4 functionals span 0.65 eV (18% of r²SCAN+rVV10's value), and agree on the sign.", "top_over_the_free_atom": "The 4 functionals span 0.97 eV (50% of r²SCAN+rVV10's value), and agree on the sign."}, "rates": {"about": "log₁₀ of the passages a second of an atom at the upper landing, by Arrhenius's law with an assumed, and not calculated, attempt frequency of 10¹³ per second. It leaves out getting away on the far side, and the atom's leaving by easier ways.", "at_100_C": {"r²SCAN+rVV10": -8.9, "HSE06+rVV10": -5.1, "rev-vdW-DF2": -5.6, "RPBE": -10.5, "spread_in_decades": 5.4}, "at_400_C": {"r²SCAN+rVV10": 0.9, "HSE06+rVV10": 3.0, "rev-vdW-DF2": 2.7, "RPBE": 0.0, "spread_in_decades": 3.0}}, "landing_from_above": {"height_A": 2.46, "nearest_neighbours_A": {"S": [3.42, 3.42, 3.42], "Mo": [3.96, 3.96, 3.96, 3.96, 3.96, 3.96]}, "guest_hirshfeld_moment_muB": 0.03, "guest_bader_charge_e": 0.86, "largest_move_of_a_sheet_atom_A": 0.08, "cell_moment_muB": {"r²SCAN+rVV10": 5.0, "HSE06+rVV10": 5.0, "rev-vdW-DF2": 5.0, "RPBE": 5.0}, "highest_filled_and_lowest_empty_level_from_the_upper_vacuum_eV": {"r²SCAN+rVV10": [-5.33, -4.97], "HSE06+rVV10": [-5.55, -4.8]}}, "top_of_the_path": {"height_A": -0.0, "nearest_neighbours_A": {"Mo": [3.18, 3.18, 3.18, 3.18, 3.18, 3.18]}, "guest_hirshfeld_moment_muB": 0.16, "guest_bader_charge_e": 0.67, "largest_move_of_a_sheet_atom_A": 0.1, "cell_moment_muB": {"r²SCAN+rVV10": 5.0, "HSE06+rVV10": 5.0, "rev-vdW-DF2": 0.28, "RPBE": 5.0}, "highest_filled_and_lowest_empty_level_from_the_upper_vacuum_eV": {"r²SCAN+rVV10": [-5.69, -5.34], "HSE06+rVV10": [-6.04, -5.25]}, "energy_of_bending_the_sheet_alone_eV": 0.16}, "path": {"about": "From above to below, in r²SCAN+rVV10, without the finer mesh. Energies count from the landing from above, and the images' include the smearing's entropy.", "steps": [{"minimum_eV": 0.0, "height_A": 2.46, "nearest_neighbours_A": {"S": [3.42, 3.42, 3.42], "Mo": [3.96, 3.96, 3.96, 3.96, 3.96, 3.96]}}, {"hop": "climbed", "top_eV": 1.6, "images_height_A": [2.46, 1.87, 1.26, 0.65, -0.0, -0.65, -1.26, -1.87, -2.46], "images_eV": [0.0, 0.19, 0.72, 1.33, 1.6, 1.34, 0.72, 0.19, 0.0], "images_cell_moment_muB": [5.0, 5.0, 5.0, 5.0, 5.0, 5.0, 5.0, 5.0, 5.0]}, {"minimum_eV": 0.0, "height_A": -2.46, "nearest_neighbours_A": {"S": [3.42, 3.42, 3.42], "Mo": [3.96, 3.96, 3.96, 3.96, 3.96, 3.96]}}], "crosses_this_far_from_the_axis_A": 0.0}, "structures": {"about": "Cartesian positions in Å, from r²SCAN+rVV10, of the guest and of 24 of the sheet's atoms about its way.", "cell": [[14.276, 8.242, 0.0], [-14.276, 8.242, 0.0], [0.0, 0.0, 17.0]], "empty": ["Mo 3.09 -0.19 0.00", "S 4.68 -0.92 1.57", "S 4.68 -0.92 -1.57", "S -2.93 1.67 1.52", "S -2.93 1.67 -1.52", "Mo -1.41 2.75 0.00", "S -1.55 4.52 1.56", "S -1.55 4.52 -1.56", "Mo 1.41 2.75 0.00", "S 2.93 1.67 1.52", "S 2.93 1.67 -1.52", "S 1.55 4.52 1.56", "S 1.55 4.52 -1.56", "Mo -1.73 -2.60 0.00", "S 0.00 -3.36 1.51", "S 0.00 -3.36 -1.51", "Mo 1.73 -2.60 0.00", "S 3.16 -3.60 1.57", "S 3.16 -3.60 -1.57", "S -3.16 -3.60 1.57", "S -3.16 -3.60 -1.57", "S -4.68 -0.92 1.57", "S -4.68 -0.92 -1.56", "Mo -3.09 -0.19 0.00"], "landing_from_above": ["K 0.00 0.00 2.44", "Mo 3.09 -0.21 -0.03", "S 4.67 -0.93 1.56", "S 4.71 -0.93 -1.57", "S -2.85 1.65 1.52", "S -2.91 1.68 -1.52", "Mo -1.36 2.78 -0.03", "S -1.53 4.51 1.56", "S -1.55 4.54 -1.57", "Mo 1.36 2.78 -0.03", "S 2.85 1.65 1.52", "S 2.91 1.68 -1.52", "S 1.53 4.51 1.56", "S 1.55 4.54 -1.57", "Mo -1.73 -2.57 -0.03", "S 0.00 -3.29 1.52", "S 0.00 -3.36 -1.52", "Mo 1.73 -2.57 -0.03", "S 3.14 -3.58 1.56", "S 3.16 -3.61 -1.57", "S -3.14 -3.58 1.56", "S -3.16 -3.61 -1.57", "S -4.67 -0.93 1.56", "S -4.71 -0.93 -1.57", "Mo -3.09 -0.21 -0.03"], "top_of_the_path": ["K 0.00 0.00 0.00", "Mo 3.18 -0.20 0.00", "S 4.72 -0.94 1.58", "S 4.72 -0.94 -1.58", "S -2.94 1.69 1.51", "S -2.94 1.69 -1.51", "Mo -1.42 2.85 0.00", "S -1.55 4.56 1.58", "S -1.55 4.56 -1.58", "Mo 1.42 2.85 0.00", "S 2.94 1.69 1.51", "S 2.94 1.69 -1.51", "S 1.55 4.56 1.58", "S 1.55 4.56 -1.58", "Mo -1.76 -2.65 0.00", "S 0.00 -3.39 1.51", "S 0.00 -3.39 -1.51", "Mo 1.76 -2.65 0.00", "S 3.18 -3.62 1.58", "S 3.18 -3.62 -1.58", "S -3.18 -3.62 1.58", "S -3.18 -3.62 -1.58", "S -4.72 -0.94 1.58", "S -4.72 -0.94 -1.58", "Mo -3.18 -0.20 0.00"]}, "run_times": ["relaxation with r²SCAN+rVV10 in our DFT code (3 atoms): 6 s on 8 vCPUs (AMD EPYC).", "starting structures, relaxed by the learned potential PET-MAD-S 1.6 (74 atoms): 49 s on 4 vCPUs (AMD EPYC).", "r²SCAN+rVV10 relaxations in our DFT code, with searches for lower electronic states, 22 runs (74 to 75 atoms): 299 to 1,547 s each on 16 vCPUs (AMD EPYC).", "a search for resting places and paths, by the learned potential PET-MAD-S 1.6 (75 atoms): 204 s on 8 vCPUs (AMD EPYC).", "r²SCAN+rVV10 climbing elastic band in our DFT code, with a search for lower electronic states at its top (75 atoms): 565 s on 16 vCPUs (AMD EPYC).", "single points in our DFT code, with searches for lower electronic states, by r²SCAN+rVV10, rev-vdW-DF2, RPBE, 4 runs (1 to 75 atoms): 61 to 1,263 s each on 16 vCPUs (AMD EPYC).", "HSE06+rVV10 single point in our DFT code, started from r²SCAN+rVV10's, with searches for lower electronic states, 4 runs (1 to 75 atoms): 13 to 161 s each on one H200.", "single points in our DFT code, with searches for lower electronic states, by r²SCAN+rVV10 (74 atoms): 392 s on 16 vCPUs (AMD EPYC).", "r²SCAN+rVV10 relaxation of the solid metal in our DFT code (1 atoms): 17 s on 8 vCPUs (AMD EPYC)."]}